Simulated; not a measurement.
{"fragment": "SiH2OC(CH3)(CHC(CH3)(O))", "formula": "SiC5H9O2", "face": "Ru(10-11)", "about": "Part of a network of reactions for the thermal atomic layer deposition of Ru on itself. The slab was cut from the crystal at rev-vdW-DF2's lattice (a = 2.711, c = 4.276 Å), and is 6.5 Å thick, with its lowest 50% of atoms held. In rev-vdW-DF2 its surface energy is 10% above that of the lowest face that was tried, (0001). In rev-vdW-DF2's tests of this slab with Cl, CO and an adatom, a finer k-mesh than the energies' moved an energy of adsorption by up to 0.02 eV (1.0%), a wider cell (where the site was the same) by 0.008 eV (0.4%), and more held layers by 0.09 eV (4.8%), where the percentages are of those energies' mean size.", "method": "Plane-wave PAW DFT. rev-vdW-DF2 made the structures and vibrations, from starts that learned potentials proposed, and r²SCAN+rVV10, optB88-vdW and RPBE are single points on those structures. optB88-vdW is close kin to rev-vdW-DF2, so their agreement shows little, and RPBE has no dispersion, so it binds large fragments too weakly. A star marks what is adsorbed. Each fragment is alone in its cell on a clean face, where a film that grows is crowded and rough. Energies are electronic, with no zero-point energy unless they say so. The slab is Ru56, with its lowest 28 atoms held, in a cell of 0.93 nm² by 25 Å, with a dipole correction. Its k-mesh is 2×2 shifted for structures and 3×3 for energies, which are extrapolated from a Gaussian smearing of 0.2 eV. Each energy had a search for lower electronic states. rev-vdW-DF2's also tested for a magnet, and the other methods have spin only where it found one. Free molecules and solids were relaxed in rev-vdW-DF2 too, in cells and meshes of their own, and each method has one cutoff for them and the slab. Atoms count as bonded within 1.22 times the sum of their covalent radii plus 0.1 Å, and hollows of different stacking aren't told apart. Wavenumbers are with the slab held still, so by the reduced mass the stretch of a bond to one of its atoms is too low, by up to about half where that atom is much the lighter.", "search": "The learned potential PET-MAD relaxed 112 starts, which were made by docking it at random sites. It then tried 96 changes to the lowest. Another learned potential relaxed 144 more starts. DFT relaxed 6 of the proposed structures. Its state came from none of those searches' starts, but from a second search or a saddle's descent.", "known_errors": ["Against 9 binding energies of H, O and small molecules on Ru, Rh and Ir, derived from measurements, the mean absolute error was 0.33 eV (29% of the mean size) in rev-vdW-DF2, 0.49 (43%) in r²SCAN+rVV10, 0.33 (29%) in optB88-vdW and 0.29 (25%) in RPBE. In rev-vdW-DF2, all of them were too strong. RPBE's error is mostly that of NH₃ and two alkanes, which it binds too weakly or not at all. In rev-vdW-DF2, 7 differences between them of over 0.2 eV (0.61 on average) were 25% off, and 100% had the right sign. So rev-vdW-DF2 missed our pass mark (0.2 eV and 25%, with differences under 50% off and 85% right in sign). Trends between faces are barely tested. No measured case had a halogen, a precursor or a large ligand, or was on Mo or a compound.", "A random 75 early fragments were searched again, about three times as hard and from another seed. In rev-vdW-DF2 that found a state over 0.1 eV lower (3% of a mean formation energy) in 6 of them, by at most 0.8 eV. The larger ones among them had had about 50 to 65 starts on PET-MAD, where later ones have 112."], "first_starts_that_became_something_else_on_PET-MAD": {"SiHOC(CH3)(CHC(CH3)(O))* + H*": 20, "cyclo[C(CH3)(CHC(CH3)(O))OSi]* + 2 H*": 16, "acac* + SiH* + H*": 14, "SiOC(CH3)(CHC(CH3)(O))* + 2 H*": 8, "others": 18}, "formation_energy_eV": {"reaction": "5 CH4(g) + 2 H2O(g) + SiH4(g) → SiH2OC(CH3)(CHC(CH3)(O))* + 9.5 H2(g)", "rev-vdW-DF2": 1.46, "r²SCAN+rVV10": 1.61, "optB88-vdW": 1.54, "RPBE": 4.69, "range": "3.23 eV, 139% of their mean size (0.15 eV without RPBE)", "signs": "agree"}, "in_rev-vdW-DF2": {"bonded": "C to 1 Ru (×3); O to 2 Ru; O to 1 Ru; Si to 3 Ru; H to 1 Ru", "bonds_to_the_slab_Å": {"C5–Ru(s)": [2.16], "O6–Ru(s)": [2.14, 2.24], "C7–Ru(s)": [2.29], "C9–Ru(s)": [2.27], "O14–Ru(s)": [2.13], "Si15–Ru(s)": [2.39, 2.46, 2.5], "H17–Ru(s)": [1.76]}, "own_bonds_Å": {"C1–C5": 1.52, "C5–O6": 1.39, "C5–C7": 1.48, "C7–C9": 1.45, "C9–C10": 1.51, "C9–O14": 1.41, "O14–Si15": 1.87, "Si15–H16": 1.5, "Si15–H17": 1.72}, "bader_charge_e": -0.66, "bader_charges_e": {"C1": 0.02, "C5": 0.42, "O6": -0.97, "C7": -0.13, "C9": 0.39, "C10": 0.04, "O14": -1.21, "Si15": 1.76}, "work_function_eV": {"clean": 5.2, "with_it": 4.29}, "d_band_centre_of_the_bonded_atoms_when_clean_eV": -1.38, "largest_move_of_a_slab_atom_Å": 0.16, "wavenumbers_cm-1": "101 117 121 167 175 199 206 226 249 267 283 322 328 337 393 408 438 483 497 532 541 622 719 751 806 834 918 987 997 1003 1016 1046 1116 1165 1251 1337 1352 1385 1403 1416 1419 1422 1513 2112 2865 2902 2929 2964 3010 3026 3039", "structure_Å": "C1 0.00 0.00 2.74; H2 1.05 0.02 2.39; H3 -0.36 1.03 2.82; H4 -0.01 -0.46 3.75; C5 -0.87 -0.82 1.80; O6 -0.32 -2.08 1.57; C7 -2.32 -0.60 2.00; H8 -2.48 0.36 2.50; C9 -3.50 -1.44 2.11; C10 -4.60 -1.02 3.05; H11 -4.72 0.07 3.06; H12 -5.56 -1.46 2.74; H13 -4.37 -1.37 4.07; O14 -3.36 -2.84 2.04; Si15 -4.58 -4.23 1.78; H16 -5.09 -4.37 3.19; H17 -3.41 -5.48 1.84; Ru(s) -0.97 -0.22 -0.27; Ru(s) -0.94 -2.95 -0.28; Ru(s) 1.27 -1.65 0.05; Ru(s) -3.63 -0.31 0.14; Ru(s) -3.55 -2.92 -0.08; Ru(s) -5.84 -4.29 -0.25; Ru(s) -3.56 -5.69 0.10"}, "doubts": ["Some of these results are doubtful; see the notes after them."], "notes_on_the_results": {"doubts": ["In DFT 5 of its 6 starts didn't stay whole, and the lowest of those became SiOC(CH3)(CHC(CH3)(O))* + 2 H*, so this minimum may be a high and short-lived one, whose energy is no guide to how strongly the face binds it."]}, "run_times": ["a search for a fragment's poses with the learned potential PET-MAD (73 atoms): 942 s on 16 vCPUs (Intel Xeon).", "relaxations with a learned potential, and not DFT (73 atoms): 31 s on one shared H100.", "rev-vdW-DF2 relaxation of a slab, 7 runs (56 to 73 atoms): 27 to 809 s each on 16 vCPUs (AMD EPYC, Intel Xeon).", "rev-vdW-DF2 single point on a slab, with a search for lower electronic states, 3 runs (56 to 73 atoms): 19 to 386 s each on 16 vCPUs (AMD EPYC).", "r²SCAN+rVV10 single point on a slab, with a search for lower electronic states, 2 runs (56 to 73 atoms): 107 to 159 s each on 16 vCPUs (AMD EPYC).", "optB88-vdW single point on a slab, with a search for lower electronic states, 2 runs (56 to 73 atoms): 68 to 79 s each on 16 vCPUs (Intel Xeon).", "RPBE single point on a slab, with a search for lower electronic states, 2 runs (56 to 73 atoms): 29 to 39 s each on 16 vCPUs (AMD EPYC).", "rev-vdW-DF2 force constants of an adsorbate by finite differences in the DFT code, 3 runs (73 atoms): 460 to 694 s each on 16 vCPUs (AMD EPYC, Intel Xeon)."]}